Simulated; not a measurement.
{"formula": "LiLaF4", "space_group": "I4_1/a", "property": "orbital make-up of the electronic states", "method": {"name": "r²SCAN, with Löwdin's projections of the states", "program": "our DFT code", "known_error": "In our tests on 61 crystals, our DFT code and VASP agreed within 0.05 eV on a centre and 1 point on a share nine times in ten, but another choice of orbitals often changes a share by 10 to 60% of itself, and typically moves a centre by 0.1 eV, or by 0.3 for an early metal's d and 0.7 for a metal's p."}, "notes": ["Our DFT code projects the states on free atoms' orbitals, made orthogonal by Löwdin's method, and our own script averages over energy, so counts and shares are approximate.", "A shell's centre is the mean energy of the middle 80% of its filled states, over all its element's atoms, and its marks are the means around their 10% and 90% points. Its count includes its share of the bonds, so a formally empty shell has one too.", "What a shell has below the lowest energy that is counted, as in the 2s bands of N, O and F, is left out, so its count can be short.", "Energies are from the valence-band top, and states are counted down to −12 eV. A shell may have gaps between its marks, so its centre is a mean and needn't be a level. Weight in a distant band can pull a mark far out, and the centre too.", "The shares of the highest filled and the lowest empty state are means over any states that are degenerate with them. Those within 0.3 eV can differ, since a flatter band nearby can outweigh that state.", "The rest of the states lies in shells that aren't named, such as most elements' outer s, or in no orbital, as between the atoms. Most metals' empty p shells aren't projected on, so their neighbours' counts and shares take in part of that weight.", "The d shell of La is wide enough to take in part of the neighbours' states, so its weight in the filled states can be too high.", "The f shell of La is empty in the free atom, so its count is mixed in from other states, and its weight in the filled states depends much on the projection.", "r²SCAN puts the empty f levels of La too low, so their share of the lowest empty states can be too high.", "The remaining notes are on the crystal's structure and ground state.", "The gap of a halide in r²SCAN is typically 25 to 35% too narrow, by our tests."], "caution": "The crystal's structure or ground state is in some doubt; see the notes after the results.", "values": {"filled_shells": {"La 5d": {"electrons_per_atom": 0.9, "centre_eV": -1.71, "lower_mark_eV": -2.2, "upper_mark_eV": -0.9}, "La 4f": {"electrons_per_atom": 0.2, "centre_eV": -0.96, "lower_mark_eV": -1.7, "upper_mark_eV": -0.3}, "F 2p": {"electrons_per_atom": 5.6, "centre_eV": -0.97, "lower_mark_eV": -2.0, "upper_mark_eV": -0.2}}, "shares_within_0.3_eV_of_the_valence_band_top_percent": {"F 2p": 97, "the rest": 2}, "shares_within_0.3_eV_of_the_conduction_band_bottom_percent": {"La 4f": 97, "La 5d": 1, "F 2p": 1}, "shares_of_the_highest_filled_state_percent": {"F 2p": 98, "La 4f": 1, "the rest": 1}, "shares_of_the_lowest_empty_state_percent": {"La 4f": 98, "La 5d": 2}}, "structure": {"origin_choice": 2, "cell": {"a": 5.313, "c": 11.644}, "sites": [["Li", "4a", 0, 0.25, 0.125], ["La", "4b", 0, 0.25, 0.625], ["F", "16f", 0.1503, 0.0228, 0.7957]], "relaxed_in": "r²SCAN", "starting_structure": "a calculated one, made by putting other elements into a structure from the Materials Project or the Crystallography Open Database and relaxing it with the learned potential PET-OMat"}, "ground_state": {"method": "r²SCAN", "program": "our DFT code", "energy_above_hull_meV_per_atom": 43, "magnetic_order": "none"}, "notes_on_the_results": {"notes": ["The remaining notes are on the crystal's structure and ground state.", "Learned potentials relaxed some other structures of this formula and put them higher, and DFT didn't calculate them, so one may still be lower."]}, "run_times": {"this_property": ["Our DFT code, r²SCAN single point with density of states (12 atoms, 5×5×5 k-mesh, 12×12×12 k-mesh for the density of states): 20 s on 16 vCPUs (Intel Xeon)."]}}